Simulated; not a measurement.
{"property": "core-level binding energies and their shifts (XPS)", "surface": "amorphous SiO₂ with 4.1 OH per nm²", "species": "What this step leaves on the surface.", "step": "Hydrogen transfer between ligands, on amorphous SiO₂ with 4.1 OH per nm²: first SiH(NMe₂)₃ binds at O–H and loses NMe₂ as HNMe₂; and in this step one grafted NMe₂ takes a hydrogen from another and leaves as HNMe₂", "equation": "O–SiH(NMe₂)₂* → O–SiH(NMeCH₂)* + HNMe₂", "notation": "A star marks what is bound to the surface. The atoms before a grafted atom count the surface's hydrogens that its ligands have taken, and it may be bonded to more. NMe₂ is dimethylamido.", "molecules": ["SiH(NMe₂)₃, tris(dimethylamino)silane (3DMAS)", "HNMe₂, dimethylamine"], "structure_from": "r²SCAN+rVV10 in our DFT code relaxed it, after a search with a learned potential. In that functional the step's energy is +2.69 eV, where a negative one is downhill. That doesn't show that the step occurs, and the product may have lower forms.", "series": ["Core levels after a step on several surfaces: first SiH(NMe₂)₃ binds at X–H and loses NMe₂ as HNMe₂; and in this step one grafted NMe₂ takes a hydrogen from another and leaves as HNMe₂, changing the surface"], "slab": "The slab was cut from a glass that the learned potential PET-MAD-S 1.6 quenched from the melt, and that r²SCAN+rVV10 relaxed to zero stress. Its lower part is held, and the cut bonds there are capped with H or OH. That potential chose which silanols to condense, and annealed the top, and r²SCAN+rVV10 then chose among several forms. Here its cell has 60 O, 30 Si, 17 H, 2 C and N in all, on 1.45 nm², which makes 0.69 of the added species per nm². This is one patch of 1.5 nm² of one glass, whose sites differ from each other and from other patches'. It has strained small rings, and hollows about 5 Å deep. The clean face is metastable, as a rearranged form of a slab of 101 atoms lies about 1.6 eV lower in r²SCAN+rVV10.", "definition": "A binding energy is the energy that takes one electron out of that atom's core shell, with the other electrons relaxed and the nuclei held, as in the main line of an X-ray photoelectron spectrum (XPS). It counts from the clean face's vacuum level, with the substrate's own lines held where they are on the clean face, as spectra are aligned in practice. A measured spectrum counts from the sample's Fermi level, and so lies several eV lower, so it's the distances between the lines here, the substrate's included, that compare with one. A shift is this line less the other, so that a positive one is a higher binding energy. Its initial-state part is the change in the depth of the shell's Kohn–Sham level without a hole, and its final-state part is the rest, which is negative where the hole is better screened. Satellites, multiplets and vibrations are left out.", "method": "Plane-wave PAW DFT in VASP 6.6.1, in r²SCAN, HSE06 and PBEsol, all on that one structure, with a cutoff of 450 eV, real-space projectors, Gaussian smearing of 0.05 eV, the Γ point, and the Coulomb kernel cut off across the vacuum. The PAW files are O, Si_GW, H, C and N_GW. Each energy is the difference of two self-consistent total energies, with and without the hole (ΔSCF). The hole is spherical and has no spin, and the rest of the core is frozen. The runs have no spin. The electron leaves the slab. Our own classical correction turns the thin slab, with a hole in every cell, into a thick solid with one hole. It treats the hole as a charge in a layered dielectric (after Komsa and Pasquarello, Phys. Rev. Lett. 110, 095505, 2013), whose permittivity is the slab's own answer to a field in r²SCAN. With a hole the bands' fillings are held, with few or no empty bands, so VASP's warnings of too few bands and of their order are expected. The energy is minimised until a step gains under 3 meV, or for at most 16 steps (twice, if those still gain over 30), in PBEsol from the ground state's orbitals, and then in each other functional from the last one's. That aims at the state which grows out of the ground state, though where the hole pulls an empty level down, electrons can drift into it. Charges are Bader's, from critic2, and count the hole's own. They're only a rough guide to a shift, since a hole makes its atom's basin swell, and the border between two atoms of one element moves easily. So a species' gain of Bader electrons overstates what the hole draws from the slab, most of all where its atom is bonded to the surface. A bond here is a distance within about 0.4 Å of the sum of two covalent radii. For H that is 0.3 Å, so a line's fragment may be named without an H that bridges to the surface.", "scale": "The calculation gives only differences, so each functional is made to match one measured line of each element, which no shift depends on: Si 2p3/2 at 107.1 eV in SiH4 gas (our estimate from the 107.3 eV that Ozaki et al., 2016 give for Si 2p, which we take for the doublet's centre); N 1s at 405.52 eV in NH3 gas (as given by Jana and Herbert, 2023); C 1s at 290.84 eV in CH4 gas (as given by Wang and Chong, 2025); O 1s at 539.9 eV in H2O gas (as given by Ozaki et al., 2016).", "known_errors": "Our lab check was on OH, water and small molecules on oxides, half of them on TiO₂. r²SCAN missed 14 measured shifts between two lines of one element in one sample by 0.30 eV on average, or 11% of their mean size (HSE06 by 0.31 eV and PBEsol by 0.29 eV), and by 1.1 at most, and had the right sign in 14 of the 14 of 0.2 eV or more. It missed 4 distances between lines of unlike elements by 0.34 eV on average, or 0.16% (HSE06 by 0.26 eV and PBEsol by 0.53 eV), and by 0.5 at most. That met our own marks. It had no case like this one, with such a species on this sort of substrate, so these values' errors may be larger. On the molecules by which we chose the PAW files, r²SCAN's shifts differed on average from those of all-electron PySCF, whose whole core relaxes, by 0.18 eV for Si (7%; 6 molecules; 0.11 eV in the final-state part alone), 0.04 eV for N (1%; 8 molecules; 0.02 eV in the final-state part alone), 0.05 eV for C (1%; 10 molecules; 0.03 eV in the final-state part alone) and 0.03 eV for O (2%; 8 molecules; 0.05 eV in the final-state part alone). In tests on a few insulators and semiconductors, a line moved by 0.03 eV on average and 0.16 at most with the holes twice as far apart, at the same coverage (21 holes, in PBEsol); by 0.03 eV on average and 0.10 at most with a thicker slab (9 holes, in PBEsol); by 0.01 eV on average and 0.08 at most with a finer k-mesh (15 holes, in PBEsol); by 0.03 eV on average and 0.13 at most with a cutoff of 600 eV and exact projectors (9 holes, in r²SCAN). Between our thin slabs of one compound, the distance of the substrate's own lines from each other varies by up to about 0.4 eV (0.7 in SrTiO₃). No shift of a surface species from a free molecule was checked against measurements, and such a one also has the error of the face's vacuum level. The lines are for this coverage, and include the field of the species in the other cells. In three PBEsol tests outside metals, a quarter of the coverage moved a line by 0.14 to 0.37 eV, or 14 to 27% of the species' change to the vacuum level. A line also depends on its structure: bonds 0.02 Å shorter moved one molecule's Hf 4f by 0.22 eV.", "doubts_on_the_structure": ["Each line's atom is described by its bonds in the structure that was used."], "substrate": {"about": "Its own lines are of a hole on one atom near the clean slab's middle, which is only 5 Å under its outermost atoms, moved by their initial-state shifts to the mean of that element's atoms there.", "binding_energy_eV": {"Si 2p3/2": {"r²SCAN": 108.86, "HSE06": 108.91, "PBEsol": 108.59}, "O 1s": {"r²SCAN": 538.2, "HSE06": 538.17, "PBEsol": 538.16}}, "standard_deviation_of_those_atoms'_levels_in_r²SCAN_eV": {"Si": 0.18, "O": 0.16}, "electronic_permittivity_in_the_slab's_middle_in_r²SCAN": 2.3, "change_of_the_vacuum_level_from_the_clean_face's_in_r²SCAN_eV": -0.08}, "lines": [{"line": "Si 2p3/2", "atom": "Si1", "which_is": "Si in C2H6NSi, bonded to H, N and C, and to O of the surface", "atoms_like_it_with_itself": 1, "bond_lengths_ang": {"H": [1.47], "N": [1.74], "C": [1.81], "surface O": [1.61]}, "height_over_the_clean_face's_outermost_heavy_atom_ang": 0.2, "binding_energy_eV": {"r²SCAN": 107.7, "HSE06": 107.76, "PBEsol": 107.6}, "shifts": [{"from": "the substrate's own line", "eV": {"r²SCAN": -1.16, "HSE06": -1.15, "PBEsol": -0.99}, "initial-state_part_in_r²SCAN_eV": -1.02, "final-state_part_in_r²SCAN_eV": -0.14}, {"from": "free SiH(NMe2)3's Si bonded to H and 3 N", "eV": {"r²SCAN": 1.54, "HSE06": 1.56, "PBEsol": 1.51}, "initial-state_part_in_r²SCAN_eV": 1.94, "final-state_part_in_r²SCAN_eV": -0.4}], "in_r²SCAN": {"bader_charge_without_and_with_the_hole_e": [2.84, 2.45], "species'_gain_of_bader_electrons_with_the_hole": 0.25, "correction_for_the_hole's_images_already_included_eV": 2.38}}, {"line": "N 1s", "atom": "N2", "which_is": "N in C2H6NSi, bonded to 2 C and Si", "atoms_like_it_with_itself": 1, "bond_lengths_ang": {"C": [1.47, 1.54], "Si": [1.74]}, "hydrogen_bonds": ["accepted from O, 1.56 Å from the H"], "height_over_the_clean_face's_outermost_heavy_atom_ang": 0.0, "binding_energy_eV": {"r²SCAN": 404.6, "HSE06": 404.62, "PBEsol": 404.76}, "shifts": [{"from": "free SiH(NMe2)3's N bonded to 2 C and Si", "eV": {"r²SCAN": 0.85, "HSE06": 0.83, "PBEsol": 0.85}, "initial-state_part_in_r²SCAN_eV": 1.61, "final-state_part_in_r²SCAN_eV": -0.76}], "in_r²SCAN": {"bader_charge_without_and_with_the_hole_e": [-1.41, -1.24], "species'_gain_of_bader_electrons_with_the_hole": 0.15, "correction_for_the_hole's_images_already_included_eV": 2.39}}, {"line": "C 1s", "atom": "C3", "which_is": "C in C2H6NSi, bonded to 3 H and N", "atoms_like_it_with_itself": 1, "bond_lengths_ang": {"H": [1.09, 1.09, 1.09], "N": [1.47]}, "height_over_the_clean_face's_outermost_heavy_atom_ang": -0.2, "binding_energy_eV": {"r²SCAN": 291.38, "HSE06": 291.4, "PBEsol": 291.33}, "shifts": [{"from": "free SiH(NMe2)3's C bonded to 3 H and N", "eV": {"r²SCAN": 0.25, "HSE06": 0.26, "PBEsol": 0.22}, "initial-state_part_in_r²SCAN_eV": 0.86, "final-state_part_in_r²SCAN_eV": -0.61}], "in_r²SCAN": {"bader_charge_without_and_with_the_hole_e": [0.33, -0.78], "species'_gain_of_bader_electrons_with_the_hole": 0.09, "correction_for_the_hole's_images_already_included_eV": 2.36}}, {"line": "C 1s", "atom": "C4", "which_is": "C in C2H6NSi, bonded to 2 H, N and Si", "atoms_like_it_with_itself": 1, "bond_lengths_ang": {"H": [1.09, 1.09], "N": [1.54], "Si": [1.81]}, "height_over_the_clean_face's_outermost_heavy_atom_ang": 1.5, "binding_energy_eV": {"r²SCAN": 290.83, "HSE06": 290.87, "PBEsol": 290.89}, "shifts": [{"from": "free SiH(NMe2)3's C bonded to 3 H and N", "eV": {"r²SCAN": -0.3, "HSE06": -0.27, "PBEsol": -0.23}, "initial-state_part_in_r²SCAN_eV": 0.82, "final-state_part_in_r²SCAN_eV": -1.12}], "in_r²SCAN": {"bader_charge_without_and_with_the_hole_e": [-0.39, -1.06], "species'_gain_of_bader_electrons_with_the_hole": 0.11, "correction_for_the_hole's_images_already_included_eV": 2.46}}, {"line": "O 1s", "atom": "O5", "which_is": "surface O bonded to Si, and to Si of the species", "atoms_like_it_with_itself": 1, "bond_lengths_ang": {"Si": [1.62], "species Si": [1.61]}, "height_over_the_clean_face's_outermost_heavy_atom_ang": -0.4, "binding_energy_eV": {"r²SCAN": 538.47, "HSE06": 538.43, "PBEsol": 538.44}, "shifts": [{"from": "the substrate's own line", "eV": {"r²SCAN": 0.26, "HSE06": 0.26, "PBEsol": 0.28}, "initial-state_part_in_r²SCAN_eV": 0.21, "final-state_part_in_r²SCAN_eV": 0.05}], "in_r²SCAN": {"bader_charge_without_and_with_the_hole_e": [-1.63, -0.91], "correction_for_the_hole's_images_already_included_eV": 2.3}}], "agreement_of_the_functionals": {"shifts_whose_sign_they_agree_on": 6, "shifts_whose_sign_they_disagree_on": 0, "their_mean_span": "0.06 eV, or 8% of the shifts' mean size"}, "clean_face's_top_atoms'_binding_energies_in_r²SCAN_eV": ["O bonded to H and Si, 0.0 Å deep: 537.80", "O bonded to H and Si, 0.4 Å deep: 538.92", "Si bonded to 4 O, 1.7 Å deep: 108.88", "O bonded to 2 Si, 2.8 Å deep: 538.15"], "structure": {"about": "In Å, with z along the outward normal. The atoms with lines are numbered, and the rest of the species and the slab's nearest atoms follow.", "cell_ang": [[12.048, 0.0, 0.0], [-0.184, 12.041, 0.0], [0.0, 0.0, 23.0]], "atoms": ["Si1 0.00 0.00 0.00", "N2 0.27 1.71 -0.18", "C3 1.59 2.33 -0.37", "C4 -0.05 1.28 1.27", "O5 -1.31 -0.69 -0.62", "H 1.18 -0.86 -0.15", "H -0.97 1.73 1.64", "H 0.79 1.39 1.96", "H 2.39 1.79 0.15", "H 1.82 2.35 -1.44", "H 1.57 3.36 0.00", "H -0.77 2.82 -0.52", "Si -2.26 -0.91 -1.92", "O 1.19 2.93 -3.76", "O -1.83 0.21 -3.00", "O -1.45 3.60 -0.59", "O -2.00 -2.43 -2.48", "O -3.79 -0.66 -1.54", "Si 0.66 4.48 -3.65", "O 2.43 -2.06 -3.11", "O -0.34 6.06 -0.95", "O 1.46 5.53 -2.69", "O 1.42 0.27 -4.16", "H -3.22 3.28 -0.52", "Si 0.79 1.67 -4.73"]}, "run_times": ["the ground state of a slab in VASP, in PBEsol and then r²SCAN and then HSE06, with its answer to a field (110 atoms): 982 s on 16 vCPUs (AMD EPYC).", "a core hole of a slab in VASP, in PBEsol and then r²SCAN and then HSE06, 5 runs (110 atoms): 455 to 721 s each on 16 vCPUs (AMD EPYC, Intel Xeon)."]}